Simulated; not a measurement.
{"formula": "Ba2BiTaS6", "space_group": "C2/m", "property": "refractive index and optical absorption", "method": {"name": "r²SCAN with spin–orbit coupling, by independent particles, with the shift that would give HSE06's gap without the coupling, and without excitons, local fields or phonons", "program": "dft", "known_error": "In our tests it missed 15 measured gaps of compounds of Tl, Pb or Bi by 0.4 eV on average, mostly too low, and eight refractive indices were 4% too high."}, "notes": ["Each transition is smeared by 0.1 eV, which limits how well an onset is placed.", "The remaining notes are on the crystal's structure and ground state.", "Without spin–orbit coupling, the gap in r²SCAN+rVV10 of a compound of Pb, Bi or Po can be far wider than the real one, as it is in PbTe and Bi₂Te₃.", "With spin–orbit coupling a gap in r²SCAN+rVV10 is usually too narrow, so it needn't be nearer the real one than the gap without."], "values": {"refractive_index_at_long_wavelengths": 3.29, "electronic_permittivity": 10.8, "refractive_index_at_589_nm": 3.83, "refractive_index_at_589_nm_by_polarisation": {"nearly perpendicular to the bc plane": 3.74, "along b": 3.78, "at 5° from c": 4.01}, "birefringence_at_long_wavelengths": 0.11, "birefringence_at_589_nm": 0.272, "abbe_number": null, "onset_of_direct_absorption_at_1_per_μm_eV": 1.42, "onset_above_band_gap_eV": 0.18, "onset_of_direct_absorption_at_10_per_μm_eV": 1.62, "direct_absorption_at_589_nm_per_μm": 32, "efficiency_of_an_ideal_solar_cell_0.5_μm_thick_by_direct_absorption_percent": 27.6}, "structure": {"cell": {"a": 12.243, "b": 7.054, "c": 7.321, "beta": 125.02}, "sites": [["Ba", "4i", 0.2472, 0, 0.7376], ["Bi", "2a", 0, 0, 0], ["Ta", "2d", 0, 0.5, 0.5], ["S", "4i", 0.2672, 0, 0.1805], ["S", "8j", 0.0498, 0.2592, 0.3184]], "relaxed_in": "r²SCAN+rVV10", "starting_structure": "a calculated one from the Open Quantum Materials Database"}, "ground_state": {"method": "r²SCAN+rVV10", "program": "dft", "energy_above_hull_meV_per_atom": 82, "magnetic_order": "none"}, "notes_on_the_results": {"notes": ["Every transition is moved up by 0.36 eV, which without the coupling would make the least direct gap 1.69 eV, as in HSE06. The coupling narrows r²SCAN's least direct gap by 0.27 eV, to 1.06 eV, which the shift makes 1.42 eV. It narrows r²SCAN's band gap by 0.29 eV, and the same change turns the 1.52 eV in HSE06 into 1.23 eV.", "Up to 8 eV, the mean ε₂, smoothed by 0.1 eV, has peaks of 13 at 2.7 eV and 7.3 at 6.4 eV.", "Light of 589 nm lies above the direct gap, so the index there is the real part of a complex one, which we haven't tested and which can change fast with the wavelength. The mean index doesn't rise from 656 nm to 486, where it is 4.06 and 3.51, so it has no Abbe number.", "Sunlight (AM1.5G) offers 38.4 mA/cm² above the band gap of 1.23 eV, of which a film 500 nm thick on a mirror, with no reflection at its front, absorbs 32.1 by direct transitions. With only the radiative loss of a perfect absorber with that gap, a film's efficiency would be 27.6%.", "Without the coupling, by the same functional and shift, absorption would reach 1 per μm at 1.69 eV, which is 0.17 eV above its band gap of 1.52 eV; at 589 nm the absorption would be 24 per μm and the index 4.15; a film's efficiency would be 25.5%."]}, "run_times": {"this_property": ["r²SCAN single point, 2 runs (10 atoms): 12 s (48 k-points) and 20 s (144 k-points) on 4 vCPUs (AMD EPYC).", "r²SCAN single point with band energies, 2 runs (10 atoms, 48 k-points): 8 s (bands at 78 k-points) and 9 s (bands at 79 k-points) on 16 vCPUs (AMD EPYC).", "r²SCAN single point with band energies, 2 runs (10 atoms, 48 k-points): 11 s (bands at 30 k-points) and 12 s (bands at 15 k-points) on 4 vCPUs (AMD EPYC).", "HSE06 single point with band energies (10 atoms, 4×4×4 k-mesh, bands at 4 k-points): 22 s on 16 vCPUs (AMD EPYC).", "r²SCAN+SOC single point with band energies (10 atoms, 48 k-points, with a search for the band edges over many further k-points): 11 s on 16 vCPUs (AMD EPYC).", "r²SCAN+SOC single point with independent-particle optics (10 atoms, 196 k-points, 1,568-point k-mesh for the optics, 210 bands): 12 min on 16 vCPUs (Intel Xeon).", "r²SCAN single point with independent-particle optics (10 atoms, 196 k-points, 1,568-point k-mesh for the optics, 105 bands): 54 s on 16 vCPUs (AMD EPYC).", "r²SCAN single point with independent-particle optics (10 atoms, 4×4×4 k-mesh, 105 bands, k·p interpolation between the k-points): 56 s on 4 vCPUs (AMD EPYC).", "Together these used 3.8 vCPU-hours."]}}